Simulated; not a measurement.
{"material": "amorphous La₀.₈Sn₀.₂O₁.₆ on GaN", "family": "amorphous insulators on GaN and silicon carbide", "design": {"channel": "GaN", "host": "La", "guest": "Sn", "share": 0.2, "nitrogen": 0}, "what": "one periodic stack of amorphous La₀.₈Sn₀.₂O₁.₆ and GaN(0001), with two interfaces", "formula": "Ga120La32Sn8H18N120O73", "method": "Quenched from the melt with the learned potential PET-MAD, and partly relaxed in r²SCAN with the channel's inner planes held. The barriers use this stack's line-up, HSE06 edges for the channel, and dielectric-dependent PBE0 edges for the vibrating glass. The channel is two mirrored halves, whose backs are capped with hydrogen and face each other across a gap.", "check_against_measurements": {"summary": "Barriers for holes were compared with 18 photoemission values from three groups, mostly of simple oxides on GaN. A change of insulator within one group's values was 0.63 eV off, against 1.03 eV for predicting no change, but among the metal oxides alone it was hardly better than predicting no change. Barriers for electrons failed the same check (1.6 eV off, no better than no change), and oxynitrides, the interface's own dipole and the other properties are unchecked.", "properties": {"barrier for holes": {"bar": "missed, with an error in a change of 0.63 eV, where 0.5 was allowed and predicting no change gives 1.03", "least_change_taken_as_resolved": "0.65 eV"}}, "failed": {"barrier for electrons": "an error in a change of 1.63 eV, against a bar of 0.50 and 1.60 for predicting no change"}}, "known_limit": "Against 12 measured cases on GaN and SiC, ten of this method's conduction edges were within about 0.8 eV, as often high as low. MgO's was about 3 eV too low, and that of an oxide of Al and Ti 1.5 eV too high. So a change in the barrier for electrons between insulators was no better than predicting none.", "caveats": ["By our own rule, a cell is partly crystallised if its cations' strongest Bragg peak is over half a perfect crystal's. Glassy ones have 0.15 to 0.4 of it, and some lie between.", "The hybrid's gaps of these glasses can miss those of real films by about 2 eV either way. Silica's is 9.9 eV against a measured 8.9 (Afanas'ev and Stesmans, 2000), and MgO's barriers on GaN are 2.3 eV for holes and 0.1 for electrons, against a measured 1.2 and 2.8 (Supardan and colleagues, 2019)."], "against_photoemission": "This very pair wasn't compared. In the check's La₂O₃ on GaN, the barrier for holes is 0.97 eV below one group's measured value. This design may miss by another amount.", "quench_ps": 13.8, "partly_crystallised": false, "strongest_bragg_peak_of_the_cations": 0.247, "barriers_ev": {"electrons": 0.879, "holes": 0.874}, "r2scan_gap_at_one_k_point_ev": 2.277, "largest_force_left_ev_angstrom": 0.083, "structure_from_learned_potential": {"lattice_angstrom": [[9.567, 5.524, 0.0], [-9.567, 5.524, 0.0], [0.0, 0.0, 47.171]], "sites_fractional": [["Ga", 0.002, 0.4991, 0.593], ["Ga", 0.1683, 0.837, 0.5949], ["Ga", 0.9958, 0.9999, 0.5968], ["Ga", 0.1655, 0.3332, 0.597], ["Ga", 0.3351, 0.6721, 0.5969], ["Ga", 0.3424, 0.171, 0.5943], ["Ga", 0.5, 0.5036, 0.5947], ["Ga", 0.6688, 0.8278, 0.5938], ["Ga", 0.5011, 0.9987, 0.5937], ["Ga", 0.6686, 0.3376, 0.5854], ["Ga", 0.832, 0.6652, 0.5941], ["Ga", 0.834, 0.1692, 0.5952], ["N", 0.1682, 0.6696, 0.5815], ["N", 0.3353, 0.0004, 0.5808], ["N", 0.1694, 0.1675, 0.5829], ["N", 0.3305, 0.5019, 0.5826], ["N", 0.5028, 0.8326, 0.5813], ["N", 0.5027, 0.3397, 0.5795], ["N", 0.6672, 0.6628, 0.5795], ["N", 0.8318, 0.0021, 0.5814], ["N", 0.6667, 0.168, 0.5808], ["N", 0.8373, 0.5018, 0.5793], ["N", 0.9999, 0.8346, 0.5821], ["N", 0.001, 0.3314, 0.5809], ["Ga", 0.168, 0.6678, 0.54], ["Ga", 0.3332, 0.9998, 0.5396], ["Ga", 0.1663, 0.1668, 0.5408], ["Ga", 0.3322, 0.5003, 0.5407], ["Ga", 0.5, 0.8321, 0.5399], ["Ga", 0.498, 0.3343, 0.5382], ["Ga", 0.6665, 0.6659, 0.5391], ["Ga", 0.8335, 0.0001, 0.5401], ["Ga", 0.6669, 0.1646, 0.5387], ["Ga", 0.836, 0.5026, 0.5381], ["Ga", 0.0004, 0.8342, 0.5403], ["Ga", 0.0006, 0.3326, 0.5398], ["N", 0.0, 0.5, 0.5262], ["N", 0.1667, 0.8333, 0.5262], ["N", 0.0, 0.0, 0.5262], ["N", 0.1667, 0.3333, 0.5262], ["N", 0.3333, 0.6667, 0.5262], ["N", 0.3333, 0.1667, 0.5262], ["N", 0.5, 0.5, 0.5262], ["N", 0.6667, 0.8333, 0.5262], ["N", 0.5, 0.0, 0.5262], ["N", 0.6667, 0.3333, 0.5262], ["N", 0.8333, 0.6667, 0.5262], ["N", 0.8333, 0.1667, 0.5262], ["Ga", 0.0, 0.5, 0.4847], ["Ga", 0.1667, 0.8333, 0.4847], ["Ga", 0.0, 0.0, 0.4847], ["Ga", 0.1667, 0.3333, 0.4847], ["Ga", 0.3333, 0.6667, 0.4847], ["Ga", 0.3333, 0.1667, 0.4847], ["Ga", 0.5, 0.5, 0.4847], ["Ga", 0.6667, 0.8333, 0.4847], ["Ga", 0.5, 0.0, 0.4847], ["Ga", 0.6667, 0.3333, 0.4847], ["Ga", 0.8333, 0.6667, 0.4847], ["Ga", 0.8333, 0.1667, 0.4847], ["N", 0.1667, 0.6667, 0.4711], ["N", 0.3333, 1.0, 0.4711], ["N", 0.1667, 0.1667, 0.4711], ["N", 0.3333, 0.5, 0.4711], ["N", 0.5, 0.8333, 0.4711], ["N", 0.5, 0.3333, 0.4711], ["N", 0.6667, 0.6667, 0.4711], ["N", 0.8333, 1.0, 0.4711], ["N", 0.6667, 0.1667, 0.4711], ["N", 0.8333, 0.5, 0.4711], ["N", 0.0, 0.8333, 0.4711], ["N", 1.0, 0.3333, 0.4711], ["Ga", 0.1667, 0.6667, 0.4296], ["Ga", 0.3333, 1.0, 0.4296], ["Ga", 0.1667, 0.1667, 0.4296], ["Ga", 0.3333, 0.5, 0.4296], ["Ga", 0.5, 0.8333, 0.4296], ["Ga", 0.5, 0.3333, 0.4296], ["Ga", 0.6667, 0.6667, 0.4296], ["Ga", 0.8333, 1.0, 0.4296], ["Ga", 0.6667, 0.1667, 0.4296], ["Ga", 0.8333, 0.5, 0.4296], ["Ga", 0.0, 0.8333, 0.4296], ["Ga", 1.0, 0.3333, 0.4296], ["N", 0.0, 0.5, 0.4161], ["N", 0.1667, 0.8333, 0.4161], ["N", 0.0, 0.0, 0.4161], ["N", 0.1667, 0.3333, 0.4161], ["N", 0.3333, 0.6667, 0.4161], ["N", 0.3333, 0.1667, 0.4161], ["N", 0.5, 0.5, 0.4161], ["N", 0.6667, 0.8333, 0.4161], ["N", 0.5, 0.0, 0.4161], ["N", 0.6667, 0.3333, 0.4161], ["N", 0.8333, 0.6667, 0.4161], ["N", 0.8333, 0.1667, 0.4161], ["Ga", 0.0, 0.5, 0.3746], ["Ga", 0.1667, 0.8333, 0.3746], ["Ga", 0.0, 0.0, 0.3746], ["Ga", 0.1667, 0.3333, 0.3746], ["Ga", 0.3333, 0.6667, 0.3746], ["Ga", 0.3333, 0.1667, 0.3746], ["Ga", 0.5, 0.5, 0.3746], ["Ga", 0.6667, 0.8333, 0.3746], ["Ga", 0.5, 0.0, 0.3746], ["Ga", 0.6667, 0.3333, 0.3746], ["Ga", 0.8333, 0.6667, 0.3746], ["Ga", 0.8333, 0.1667, 0.3746], ["N", 0.1667, 0.6667, 0.361], ["N", 0.3333, 1.0, 0.361], ["N", 0.1667, 0.1667, 0.361], ["N", 0.3333, 0.5, 0.361], ["N", 0.5, 0.8333, 0.361], ["N", 0.5, 0.3333, 0.361], ["N", 0.6667, 0.6667, 0.361], ["N", 0.8333, 1.0, 0.361], ["N", 0.6667, 0.1667, 0.361], ["N", 0.8333, 0.5, 0.361], ["N", 0.0, 0.8333, 0.361], ["N", 1.0, 0.3333, 0.361], ["H", 0.3333, 1.0, 0.3394], ["H", 0.1667, 0.1667, 0.3394], ["H", 0.3333, 0.5, 0.3394], ["H", 0.5, 0.8333, 0.3394], ["H", 0.6667, 0.6667, 0.3394], ["H", 0.6667, 0.1667, 0.3394], ["H", 0.8333, 0.5, 0.3394], ["H", 0.0, 0.8333, 0.3394], ["H", 1.0, 0.3333, 0.3394], ["Ga", 0.996, 0.4955, 0.9987], ["Ga", 0.1685, 0.8331, 0.9968], ["Ga", 0.9975, 0.9933, 0.0013], ["Ga", 0.1607, 0.328, 0.0038], ["Ga", 0.3305, 0.6617, 0.9999], ["Ga", 0.3355, 0.1783, 0.9983], ["Ga", 0.505, 0.5071, 0.0009], ["Ga", 0.6689, 0.8337, 0.0096], ["Ga", 0.5011, 0.9991, 0.997], ["Ga", 0.6673, 0.3318, 0.999], ["Ga", 0.8344, 0.6636, 0.0012], ["Ga", 0.8317, 0.1653, 0.9968], ["N", 0.1656, 0.666, 0.0124], ["N", 0.3351, 0.0039, 0.0106], ["N", 0.1644, 0.1607, 0.0144], ["N", 0.333, 0.4977, 0.0142], ["N", 0.4985, 0.8319, 0.0131], ["N", 0.5039, 0.3387, 0.0134], ["N", 0.6706, 0.6683, 0.0158], ["N", 0.8344, 0.0032, 0.0143], ["N", 0.6654, 0.1627, 0.0122], ["N", 0.832, 0.4962, 0.0139], ["N", 0.0033, 0.8299, 0.0137], ["N", 0.9929, 0.3292, 0.014], ["Ga", 0.1654, 0.6665, 0.0542], ["Ga", 0.3332, 0.0006, 0.0534], ["Ga", 0.1674, 0.1656, 0.0554], ["Ga", 0.3337, 0.5001, 0.0554], ["Ga", 0.4972, 0.8336, 0.0557], ["Ga", 0.5008, 0.3335, 0.0547], ["Ga", 0.6673, 0.6646, 0.0569], ["Ga", 0.8363, 0.0039, 0.0561], ["Ga", 0.6668, 0.1662, 0.054], ["Ga", 0.8332, 0.4986, 0.0549], ["Ga", 0.0013, 0.8326, 0.0549], ["Ga", 0.9979, 0.333, 0.055], ["N", 0.0, 0.5, 0.0686], ["N", 0.1667, 0.8333, 0.0686], ["N", 0.0, 0.0, 0.0686], ["N", 0.1667, 0.3333, 0.0686], ["N", 0.3333, 0.6667, 0.0686], ["N", 0.3333, 0.1667, 0.0686], ["N", 0.5, 0.5, 0.0686], ["N", 0.6667, 0.8333, 0.0686], ["N", 0.5, 0.0, 0.0686], ["N", 0.6667, 0.3333, 0.0686], ["N", 0.8333, 0.6667, 0.0686], ["N", 0.8333, 0.1667, 0.0686], ["Ga", 0.0, 0.5, 0.1101], ["Ga", 0.1667, 0.8333, 0.1101], ["Ga", 0.0, 0.0, 0.1101], ["Ga", 0.1667, 0.3333, 0.1101], ["Ga", 0.3333, 0.6667, 0.1101], ["Ga", 0.3333, 0.1667, 0.1101], ["Ga", 0.5, 0.5, 0.1101], ["Ga", 0.6667, 0.8333, 0.1101], ["Ga", 0.5, 0.0, 0.1101], ["Ga", 0.6667, 0.3333, 0.1101], ["Ga", 0.8333, 0.6667, 0.1101], ["Ga", 0.8333, 0.1667, 0.1101], ["N", 0.1667, 0.6667, 0.1237], ["N", 0.3333, 1.0, 0.1237], ["N", 0.1667, 0.1667, 0.1237], ["N", 0.3333, 0.5, 0.1237], ["N", 0.5, 0.8333, 0.1237], ["N", 0.5, 0.3333, 0.1237], ["N", 0.6667, 0.6667, 0.1237], ["N", 0.8333, 1.0, 0.1237], ["N", 0.6667, 0.1667, 0.1237], ["N", 0.8333, 0.5, 0.1237], ["N", 0.0, 0.8333, 0.1237], ["N", 1.0, 0.3333, 0.1237], ["Ga", 0.1667, 0.6667, 0.1652], ["Ga", 0.3333, 1.0, 0.1652], ["Ga", 0.1667, 0.1667, 0.1652], ["Ga", 0.3333, 0.5, 0.1652], ["Ga", 0.5, 0.8333, 0.1652], ["Ga", 0.5, 0.3333, 0.1652], ["Ga", 0.6667, 0.6667, 0.1652], ["Ga", 0.8333, 1.0, 0.1652], ["Ga", 0.6667, 0.1667, 0.1652], ["Ga", 0.8333, 0.5, 0.1652], ["Ga", 0.0, 0.8333, 0.1652], ["Ga", 1.0, 0.3333, 0.1652], ["N", 0.0, 0.5, 0.1787], ["N", 0.1667, 0.8333, 0.1787], ["N", 0.0, 0.0, 0.1787], ["N", 0.1667, 0.3333, 0.1787], ["N", 0.3333, 0.6667, 0.1787], ["N", 0.3333, 0.1667, 0.1787], ["N", 0.5, 0.5, 0.1787], ["N", 0.6667, 0.8333, 0.1787], ["N", 0.5, 0.0, 0.1787], ["N", 0.6667, 0.3333, 0.1787], ["N", 0.8333, 0.6667, 0.1787], ["N", 0.8333, 0.1667, 0.1787], ["Ga", 0.0, 0.5, 0.2202], ["Ga", 0.1667, 0.8333, 0.2202], ["Ga", 0.0, 0.0, 0.2202], ["Ga", 0.1667, 0.3333, 0.2202], ["Ga", 0.3333, 0.6667, 0.2202], ["Ga", 0.3333, 0.1667, 0.2202], ["Ga", 0.5, 0.5, 0.2202], ["Ga", 0.6667, 0.8333, 0.2202], ["Ga", 0.5, 0.0, 0.2202], ["Ga", 0.6667, 0.3333, 0.2202], ["Ga", 0.8333, 0.6667, 0.2202], ["Ga", 0.8333, 0.1667, 0.2202], ["N", 0.1667, 0.6667, 0.2338], ["N", 0.3333, 1.0, 0.2338], ["N", 0.1667, 0.1667, 0.2338], ["N", 0.3333, 0.5, 0.2338], ["N", 0.5, 0.8333, 0.2338], ["N", 0.5, 0.3333, 0.2338], ["N", 0.6667, 0.6667, 0.2338], ["N", 0.8333, 1.0, 0.2338], ["N", 0.6667, 0.1667, 0.2338], ["N", 0.8333, 0.5, 0.2338], ["N", 0.0, 0.8333, 0.2338], ["N", 1.0, 0.3333, 0.2338], ["H", 0.3333, 1.0, 0.2554], ["H", 0.1667, 0.1667, 0.2554], ["H", 0.3333, 0.5, 0.2554], ["H", 0.5, 0.8333, 0.2554], ["H", 0.6667, 0.6667, 0.2554], ["H", 0.6667, 0.1667, 0.2554], ["H", 0.8333, 0.5, 0.2554], ["H", 0.0, 0.8333, 0.2554], ["H", 1.0, 0.3333, 0.2554], ["O", 0.9023, 0.3697, 0.8703], ["La", 0.3949, 0.0858, 0.9327], ["Sn", 0.1523, 0.0345, 0.8741], ["O", 0.3567, 0.5728, 0.7192], ["La", 0.6508, 0.4848, 0.9326], ["O", 0.1447, 0.3106, 0.9657], ["O", 0.4992, 0.9769, 0.9577], ["La", 0.3724, 0.5937, 0.7982], ["O", 0.1507, 0.3328, 0.6366], ["O", 0.5183, 0.0032, 0.6327], ["O", 0.1563, 0.0363, 0.9162], ["O", 0.5827, 0.0194, 0.7617], ["La", 0.5304, 0.6144, 0.8741], ["Sn", 0.6693, 0.6271, 0.6567], ["La", 0.0188, 0.1463, 0.9344], ["O", 0.9798, 0.1163, 0.7761], ["O", 0.5379, 0.1548, 0.8129], ["La", 0.1291, 0.3741, 0.8662], ["O", 0.3362, 0.0228, 0.8774], ["O", 0.9842, 0.0055, 0.6351], ["O", 0.3916, 0.6582, 0.9072], ["O", 0.5946, 0.2621, 0.9035], ["La", 0.1503, 0.5761, 0.7279], ["La", 0.4883, 0.2672, 0.8623], ["O", 0.0337, 0.3242, 0.8217], ["O", 0.9863, 0.8506, 0.8651], ["O", 0.4249, 0.3984, 0.8954], ["La", 0.5215, 0.8159, 0.7235], ["O", 0.4931, 0.5107, 0.6333], ["O", 0.4439, 0.8289, 0.8146], ["O", 0.5993, 0.4361, 0.6786], ["La", 0.8279, 0.319, 0.926], ["O", 0.2389, 0.3517, 0.7722], ["O", 0.2395, 0.927, 0.8073], ["O", 0.6672, 0.7464, 0.8303], ["La", 0.427, 0.4258, 0.7377], ["O", 0.7693, 0.0419, 0.83], ["O", 0.5292, 0.5585, 0.9627], ["O", 0.8265, 0.1454, 0.9571], ["O", 0.6651, 0.5076, 0.8532], ["La", 0.9302, 0.5989, 0.8657], ["O", 0.1584, 0.685, 0.88], ["O", 0.7199, 0.7524, 0.9083], ["O", 0.9852, 0.4855, 0.6312], ["O", 0.8433, 0.7617, 0.7856], ["O", 0.9503, 0.1817, 0.6856], ["La", 0.5667, 0.8239, 0.9362], ["La", 0.1615, 0.6324, 0.9307], ["O", 0.016, 0.3315, 0.7363], ["La", 0.011, 0.6543, 0.6638], ["O", 0.8152, 0.6508, 0.9631], ["La", 0.623, 0.3166, 0.7737], ["La", 0.0657, 0.1494, 0.7255], ["O", 0.5386, 0.462, 0.795], ["O", 0.9585, 0.9615, 0.9633], ["O", 0.0906, 0.9265, 0.7569], ["Sn", 0.035, 0.3287, 0.7796], ["La", 0.9634, 0.8039, 0.932], ["O", 0.3368, 0.6984, 0.6361], ["La", 0.0627, 0.73, 0.7848], ["La", 0.5812, 0.214, 0.6628], ["O", 0.0956, 0.3895, 0.914], ["La", 0.1921, 0.118, 0.6594], ["O", 0.617, 0.0287, 0.6902], ["La", 0.7937, 0.253, 0.8296], ["La", 0.7707, 0.9723, 0.6641], ["O", 0.1671, 0.83, 0.9568], ["La", 0.2816, 0.9873, 0.7249], ["Sn", 0.9786, 0.3347, 0.6579], ["O", 0.676, 0.5397, 0.7397], ["O", 0.5492, 0.7229, 0.7653], ["Sn", 0.7544, 0.479, 0.7079], ["O", 0.879, 0.5626, 0.9123], ["O", 0.1793, 0.8467, 0.635], ["O", 0.6889, 0.7979, 0.6311], ["O", 0.2968, 0.826, 0.7566], ["O", 0.8289, 0.3774, 0.6811], ["O", 0.7899, 0.9536, 0.7273], ["La", 0.3781, 0.8296, 0.8641], ["O", 0.3747, 0.1815, 0.7592], ["O", 0.1184, 0.501, 0.68], ["Sn", 0.7148, 0.6076, 0.8132], ["O", 0.9535, 0.6087, 0.726], ["O", 0.1391, 0.5475, 0.7798], ["O", 0.6643, 0.3213, 0.9599], ["O", 0.5885, 0.7162, 0.6834], ["Sn", 0.4245, 0.9636, 0.7903], ["La", 0.771, 0.1744, 0.7266], ["O", 0.2459, 0.1829, 0.8442], ["O", 0.3911, 0.195, 0.6313], ["O", 0.0166, 0.1232, 0.8808], ["O", 0.3624, 0.0448, 0.6777], ["O", 0.8259, 0.2848, 0.7787], ["O", 0.341, 0.6584, 0.9611], ["O", 0.8297, 0.6778, 0.6863], ["O", 0.2737, 0.2898, 0.6996], ["O", 0.8185, 0.6232, 0.6319], ["O", 0.9859, 0.4819, 0.96], ["La", 0.3371, 0.5206, 0.6686], ["O", 0.0811, 0.9724, 0.7002], ["La", 0.196, 0.1215, 0.7937], ["La", 0.8006, 0.9325, 0.8677], ["La", 0.7341, 0.9199, 0.7887], ["O", 0.6352, 0.2816, 0.7241], ["O", 0.2857, 0.7818, 0.6937], ["O", 0.3526, 0.2265, 0.9599], ["Sn", 0.3548, 0.8745, 0.6564], ["La", 0.8657, 0.7886, 0.7327], ["O", 0.5966, 0.9166, 0.8885], ["La", 0.3259, 0.4431, 0.9382], ["O", 0.8185, 0.182, 0.6343], ["O", 0.859, 0.5433, 0.8123], ["O", 0.3387, 0.5717, 0.8464]]}, "structure_after_r2scan": {"lattice_angstrom": [[9.567, 5.524, 0.0], [-9.567, 5.524, 0.0], [0.0, 0.0, 47.171]], "sites_fractional": [["Ga", 0.0014, 0.4992, 0.5931], ["Ga", 0.1677, 0.837, 0.5953], ["Ga", 0.9958, 0.0003, 0.5972], ["Ga", 0.1647, 0.3336, 0.5973], ["Ga", 0.3346, 0.6729, 0.597], ["Ga", 0.3426, 0.1713, 0.5945], ["Ga", 0.4986, 0.5037, 0.5949], ["Ga", 0.6686, 0.828, 0.5943], ["Ga", 0.5011, 0.9991, 0.5938], ["Ga", 0.6682, 0.3383, 0.5858], ["Ga", 0.8307, 0.6644, 0.5942], ["Ga", 0.8331, 0.1695, 0.5956], ["N", 0.168, 0.6701, 0.5816], ["N", 0.3349, 0.0004, 0.5808], ["N", 0.1695, 0.1681, 0.583], ["N", 0.3295, 0.5024, 0.5826], ["N", 0.5027, 0.8329, 0.5813], ["N", 0.5021, 0.3403, 0.5795], ["N", 0.6662, 0.663, 0.5796], ["N", 0.8317, 0.0024, 0.5817], ["N", 0.6665, 0.1685, 0.5807], ["N", 0.8372, 0.5021, 0.5792], ["N", 0.9991, 0.8344, 0.5823], ["N", 0.0003, 0.3314, 0.581], ["Ga", 0.168, 0.668, 0.5402], ["Ga", 0.333, 0.9997, 0.5398], ["Ga", 0.1663, 0.167, 0.5411], ["Ga", 0.3319, 0.5004, 0.5408], ["Ga", 0.5001, 0.8321, 0.5401], ["Ga", 0.498, 0.3345, 0.5384], ["Ga", 0.6664, 0.666, 0.5393], ["Ga", 0.8335, 0.0001, 0.5404], ["Ga", 0.6669, 0.1647, 0.5388], ["Ga", 0.836, 0.5026, 0.5382], ["Ga", 0.0003, 0.8343, 0.5405], ["Ga", 0.0006, 0.3326, 0.54], ["N", 0.0, 0.5, 0.5262], ["N", 0.1667, 0.8333, 0.5262], ["N", 0.0, 0.0, 0.5262], ["N", 0.1667, 0.3333, 0.5262], ["N", 0.3333, 0.6667, 0.5262], ["N", 0.3333, 0.1667, 0.5262], ["N", 0.5, 0.5, 0.5262], ["N", 0.6667, 0.8333, 0.5262], ["N", 0.5, 0.0, 0.5262], ["N", 0.6667, 0.3333, 0.5262], ["N", 0.8333, 0.6667, 0.5262], ["N", 0.8333, 0.1667, 0.5262], ["Ga", 0.0, 0.5, 0.4847], ["Ga", 0.1667, 0.8333, 0.4847], ["Ga", 0.0, 0.0, 0.4847], ["Ga", 0.1667, 0.3333, 0.4847], ["Ga", 0.3333, 0.6667, 0.4847], ["Ga", 0.3333, 0.1667, 0.4847], ["Ga", 0.5, 0.5, 0.4847], ["Ga", 0.6667, 0.8333, 0.4847], ["Ga", 0.5, 0.0, 0.4847], ["Ga", 0.6667, 0.3333, 0.4847], ["Ga", 0.8333, 0.6667, 0.4847], ["Ga", 0.8333, 0.1667, 0.4847], ["N", 0.1667, 0.6667, 0.4711], ["N", 0.3333, 1.0, 0.4711], ["N", 0.1667, 0.1667, 0.4711], ["N", 0.3333, 0.5, 0.4711], ["N", 0.5, 0.8333, 0.4711], ["N", 0.5, 0.3333, 0.4711], ["N", 0.6667, 0.6667, 0.4711], ["N", 0.8333, 1.0, 0.4711], ["N", 0.6667, 0.1667, 0.4711], ["N", 0.8333, 0.5, 0.4711], ["N", 0.0, 0.8333, 0.4711], ["N", 1.0, 0.3333, 0.4711], ["Ga", 0.1667, 0.6667, 0.4296], ["Ga", 0.3333, 1.0, 0.4296], ["Ga", 0.1667, 0.1667, 0.4296], ["Ga", 0.3333, 0.5, 0.4296], ["Ga", 0.5, 0.8333, 0.4296], ["Ga", 0.5, 0.3333, 0.4296], ["Ga", 0.6667, 0.6667, 0.4296], ["Ga", 0.8333, 1.0, 0.4296], ["Ga", 0.6667, 0.1667, 0.4296], ["Ga", 0.8333, 0.5, 0.4296], ["Ga", 0.0, 0.8333, 0.4296], ["Ga", 1.0, 0.3333, 0.4296], ["N", 0.0, 0.5, 0.4161], ["N", 0.1667, 0.8333, 0.4161], ["N", 0.0, 0.0, 0.4161], ["N", 0.1667, 0.3333, 0.4161], ["N", 0.3333, 0.6667, 0.4161], ["N", 0.3333, 0.1667, 0.4161], ["N", 0.5, 0.5, 0.4161], ["N", 0.6667, 0.8333, 0.4161], ["N", 0.5, 0.0, 0.4161], ["N", 0.6667, 0.3333, 0.4161], ["N", 0.8333, 0.6667, 0.4161], ["N", 0.8333, 0.1667, 0.4161], ["Ga", 0.0, 0.5, 0.3746], ["Ga", 0.1667, 0.8333, 0.3746], ["Ga", 0.0, 0.0, 0.3746], ["Ga", 0.1667, 0.3333, 0.3746], ["Ga", 0.3333, 0.6667, 0.3746], ["Ga", 0.3333, 0.1667, 0.3746], ["Ga", 0.5, 0.5, 0.3746], ["Ga", 0.6667, 0.8333, 0.3746], ["Ga", 0.5, 0.0, 0.3746], ["Ga", 0.6667, 0.3333, 0.3746], ["Ga", 0.8333, 0.6667, 0.3746], ["Ga", 0.8333, 0.1667, 0.3746], ["N", 0.1667, 0.6667, 0.361], ["N", 0.3333, 1.0, 0.361], ["N", 0.1667, 0.1667, 0.361], ["N", 0.3333, 0.5, 0.361], ["N", 0.5, 0.8333, 0.361], ["N", 0.5, 0.3333, 0.361], ["N", 0.6667, 0.6667, 0.361], ["N", 0.8333, 1.0, 0.361], ["N", 0.6667, 0.1667, 0.361], ["N", 0.8333, 0.5, 0.361], ["N", 0.0, 0.8333, 0.361], ["N", 1.0, 0.3333, 0.361], ["H", 0.3333, 1.0, 0.3394], ["H", 0.1667, 0.1667, 0.3394], ["H", 0.3333, 0.5, 0.3394], ["H", 0.5, 0.8333, 0.3394], ["H", 0.6667, 0.6667, 0.3394], ["H", 0.6667, 0.1667, 0.3394], ["H", 0.8333, 0.5, 0.3394], ["H", 0.0, 0.8333, 0.3394], ["H", 1.0, 0.3333, 0.3394], ["Ga", 0.996, 0.4956, 0.9989], ["Ga", 0.1674, 0.8329, 0.9967], ["Ga", 0.9973, 0.9939, 0.0012], ["Ga", 0.1601, 0.3271, 0.0037], ["Ga", 0.3296, 0.6609, 0.9999], ["Ga", 0.3359, 0.1778, 0.9985], ["Ga", 0.504, 0.5064, 0.0008], ["Ga", 0.6692, 0.8337, 0.0093], ["Ga", 0.5002, 0.9991, 0.997], ["Ga", 0.6677, 0.3326, 0.9991], ["Ga", 0.8341, 0.6638, 0.0012], ["Ga", 0.8306, 0.1652, 0.997], ["N", 0.1654, 0.6661, 0.0126], ["N", 0.3345, 0.0036, 0.0109], ["N", 0.1647, 0.1604, 0.0145], ["N", 0.3321, 0.4969, 0.0143], ["N", 0.4985, 0.8316, 0.0131], ["N", 0.5041, 0.3391, 0.0136], ["N", 0.6699, 0.6679, 0.0158], ["N", 0.8342, 0.0034, 0.0144], ["N", 0.6647, 0.163, 0.0124], ["N", 0.8324, 0.497, 0.0142], ["N", 0.0027, 0.8302, 0.0137], ["N", 0.9928, 0.329, 0.0141], ["Ga", 0.1653, 0.6666, 0.054], ["Ga", 0.333, 0.0005, 0.0533], ["Ga", 0.1674, 0.1655, 0.0553], ["Ga", 0.3335, 0.4999, 0.0552], ["Ga", 0.4972, 0.8337, 0.0554], ["Ga", 0.5008, 0.3336, 0.0546], ["Ga", 0.6672, 0.6646, 0.0567], ["Ga", 0.8362, 0.0039, 0.0559], ["Ga", 0.6666, 0.1662, 0.0539], ["Ga", 0.8332, 0.4988, 0.0548], ["Ga", 0.0013, 0.8327, 0.0547], ["Ga", 0.9979, 0.333, 0.0549], ["N", 0.0, 0.5, 0.0686], ["N", 0.1667, 0.8333, 0.0686], ["N", 0.0, 0.0, 0.0686], ["N", 0.1667, 0.3333, 0.0686], ["N", 0.3333, 0.6667, 0.0686], ["N", 0.3333, 0.1667, 0.0686], ["N", 0.5, 0.5, 0.0686], ["N", 0.6667, 0.8333, 0.0686], ["N", 0.5, 0.0, 0.0686], ["N", 0.6667, 0.3333, 0.0686], ["N", 0.8333, 0.6667, 0.0686], ["N", 0.8333, 0.1667, 0.0686], ["Ga", 0.0, 0.5, 0.1101], ["Ga", 0.1667, 0.8333, 0.1101], ["Ga", 0.0, 0.0, 0.1101], ["Ga", 0.1667, 0.3333, 0.1101], ["Ga", 0.3333, 0.6667, 0.1101], ["Ga", 0.3333, 0.1667, 0.1101], ["Ga", 0.5, 0.5, 0.1101], ["Ga", 0.6667, 0.8333, 0.1101], ["Ga", 0.5, 0.0, 0.1101], ["Ga", 0.6667, 0.3333, 0.1101], ["Ga", 0.8333, 0.6667, 0.1101], ["Ga", 0.8333, 0.1667, 0.1101], ["N", 0.1667, 0.6667, 0.1237], ["N", 0.3333, 1.0, 0.1237], ["N", 0.1667, 0.1667, 0.1237], ["N", 0.3333, 0.5, 0.1237], ["N", 0.5, 0.8333, 0.1237], ["N", 0.5, 0.3333, 0.1237], ["N", 0.6667, 0.6667, 0.1237], ["N", 0.8333, 1.0, 0.1237], ["N", 0.6667, 0.1667, 0.1237], ["N", 0.8333, 0.5, 0.1237], ["N", 0.0, 0.8333, 0.1237], ["N", 1.0, 0.3333, 0.1237], ["Ga", 0.1667, 0.6667, 0.1652], ["Ga", 0.3333, 1.0, 0.1652], ["Ga", 0.1667, 0.1667, 0.1652], ["Ga", 0.3333, 0.5, 0.1652], ["Ga", 0.5, 0.8333, 0.1652], ["Ga", 0.5, 0.3333, 0.1652], ["Ga", 0.6667, 0.6667, 0.1652], ["Ga", 0.8333, 1.0, 0.1652], ["Ga", 0.6667, 0.1667, 0.1652], ["Ga", 0.8333, 0.5, 0.1652], ["Ga", 0.0, 0.8333, 0.1652], ["Ga", 1.0, 0.3333, 0.1652], ["N", 0.0, 0.5, 0.1787], ["N", 0.1667, 0.8333, 0.1787], ["N", 0.0, 0.0, 0.1787], ["N", 0.1667, 0.3333, 0.1787], ["N", 0.3333, 0.6667, 0.1787], ["N", 0.3333, 0.1667, 0.1787], ["N", 0.5, 0.5, 0.1787], ["N", 0.6667, 0.8333, 0.1787], ["N", 0.5, 0.0, 0.1787], ["N", 0.6667, 0.3333, 0.1787], ["N", 0.8333, 0.6667, 0.1787], ["N", 0.8333, 0.1667, 0.1787], ["Ga", 0.0, 0.5, 0.2202], ["Ga", 0.1667, 0.8333, 0.2202], ["Ga", 0.0, 0.0, 0.2202], ["Ga", 0.1667, 0.3333, 0.2202], ["Ga", 0.3333, 0.6667, 0.2202], ["Ga", 0.3333, 0.1667, 0.2202], ["Ga", 0.5, 0.5, 0.2202], ["Ga", 0.6667, 0.8333, 0.2202], ["Ga", 0.5, 0.0, 0.2202], ["Ga", 0.6667, 0.3333, 0.2202], ["Ga", 0.8333, 0.6667, 0.2202], ["Ga", 0.8333, 0.1667, 0.2202], ["N", 0.1667, 0.6667, 0.2338], ["N", 0.3333, 1.0, 0.2338], ["N", 0.1667, 0.1667, 0.2338], ["N", 0.3333, 0.5, 0.2338], ["N", 0.5, 0.8333, 0.2338], ["N", 0.5, 0.3333, 0.2338], ["N", 0.6667, 0.6667, 0.2338], ["N", 0.8333, 1.0, 0.2338], ["N", 0.6667, 0.1667, 0.2338], ["N", 0.8333, 0.5, 0.2338], ["N", 0.0, 0.8333, 0.2338], ["N", 1.0, 0.3333, 0.2338], ["H", 0.3333, 1.0, 0.2554], ["H", 0.1667, 0.1667, 0.2554], ["H", 0.3333, 0.5, 0.2554], ["H", 0.5, 0.8333, 0.2554], ["H", 0.6667, 0.6667, 0.2554], ["H", 0.6667, 0.1667, 0.2554], ["H", 0.8333, 0.5, 0.2554], ["H", 0.0, 0.8333, 0.2554], ["H", 1.0, 0.3333, 0.2554], ["O", 0.8943, 0.3684, 0.8709], ["La", 0.393, 0.0854, 0.9322], ["Sn", 0.1506, 0.0373, 0.8745], ["O", 0.3554, 0.5754, 0.7193], ["La", 0.6496, 0.4855, 0.9323], ["O", 0.1422, 0.3041, 0.9659], ["O", 0.4944, 0.9752, 0.9579], ["La", 0.3736, 0.5972, 0.798], ["O", 0.1495, 0.3352, 0.6369], ["O", 0.5188, 0.0043, 0.6327], ["O", 0.1544, 0.0407, 0.9167], ["O", 0.5833, 0.0252, 0.7619], ["La", 0.5295, 0.6119, 0.8737], ["Sn", 0.6669, 0.6268, 0.6566], ["La", 0.0114, 0.1448, 0.934], ["O", 0.9819, 0.1228, 0.7769], ["O", 0.5376, 0.1566, 0.8134], ["La", 0.1271, 0.3872, 0.8667], ["O", 0.3301, 0.0185, 0.8787], ["O", 0.9875, 0.0087, 0.6355], ["O", 0.3862, 0.651, 0.9072], ["O", 0.5931, 0.259, 0.9038], ["La", 0.1506, 0.5813, 0.7282], ["La", 0.4893, 0.2646, 0.862], ["O", 0.0361, 0.332, 0.8221], ["O", 0.9839, 0.8507, 0.8673], ["O", 0.4286, 0.3976, 0.896], ["La", 0.5211, 0.8198, 0.7234], ["O", 0.4901, 0.5127, 0.6334], ["O", 0.4451, 0.833, 0.8146], ["O", 0.5973, 0.437, 0.6788], ["La", 0.8251, 0.3186, 0.9258], ["O", 0.241, 0.3578, 0.7723], ["O", 0.2397, 0.9288, 0.8082], ["O", 0.6691, 0.749, 0.8306], ["La", 0.4308, 0.4319, 0.7374], ["O", 0.77, 0.0441, 0.8302], ["O", 0.5258, 0.5572, 0.9629], ["O", 0.8213, 0.1439, 0.9577], ["O", 0.6645, 0.5072, 0.8531], ["La", 0.9275, 0.5999, 0.8655], ["O", 0.1554, 0.6702, 0.8789], ["O", 0.7168, 0.7517, 0.9092], ["O", 0.9847, 0.4875, 0.6313], ["O", 0.8446, 0.765, 0.7857], ["O", 0.9503, 0.1858, 0.686], ["La", 0.5612, 0.8191, 0.9357], ["La", 0.1577, 0.63, 0.9304], ["O", 0.0172, 0.3372, 0.7367], ["La", 0.0104, 0.6569, 0.664], ["O", 0.8141, 0.6523, 0.9633], ["La", 0.6216, 0.318, 0.7737], ["La", 0.0685, 0.1555, 0.726], ["O", 0.5379, 0.4643, 0.7951], ["O", 0.9549, 0.9619, 0.9636], ["O", 0.0914, 0.9326, 0.7575], ["Sn", 0.0368, 0.3351, 0.7799], ["La", 0.9609, 0.8063, 0.9317], ["O", 0.3378, 0.7013, 0.6362], ["La", 0.0624, 0.7343, 0.7854], ["La", 0.583, 0.215, 0.6628], ["O", 0.09, 0.3857, 0.9149], ["La", 0.1952, 0.1233, 0.6599], ["O", 0.6163, 0.0292, 0.6898], ["La", 0.7943, 0.2556, 0.8291], ["La", 0.7732, 0.9733, 0.6647], ["O", 0.1634, 0.8282, 0.9571], ["La", 0.2828, 0.9918, 0.7253], ["Sn", 0.9775, 0.3371, 0.6579], ["O", 0.6792, 0.5422, 0.74], ["O", 0.5513, 0.7265, 0.7653], ["Sn", 0.7538, 0.4813, 0.7076], ["O", 0.8823, 0.5655, 0.9128], ["O", 0.1797, 0.8483, 0.6352], ["O", 0.6914, 0.7998, 0.6315], ["O", 0.2992, 0.8301, 0.7567], ["O", 0.8271, 0.3776, 0.6811], ["O", 0.7902, 0.9582, 0.7279], ["La", 0.3748, 0.8263, 0.8634], ["O", 0.3752, 0.1823, 0.7598], ["O", 0.1162, 0.5045, 0.6801], ["Sn", 0.7147, 0.6101, 0.813], ["O", 0.9546, 0.6134, 0.7245], ["O", 0.1386, 0.5534, 0.7802], ["O", 0.6665, 0.3249, 0.9603], ["O", 0.5891, 0.7177, 0.6837], ["Sn", 0.424, 0.9666, 0.7903], ["La", 0.7731, 0.1797, 0.7262], ["O", 0.249, 0.1816, 0.8443], ["O", 0.3942, 0.1973, 0.6314], ["O", 0.0158, 0.1254, 0.8808], ["O", 0.3626, 0.0463, 0.6778], ["O", 0.827, 0.2904, 0.7786], ["O", 0.3354, 0.654, 0.9613], ["O", 0.8281, 0.6804, 0.6858], ["O", 0.2752, 0.2923, 0.6999], ["O", 0.8142, 0.6197, 0.6319], ["O", 0.9849, 0.4803, 0.9605], ["La", 0.3352, 0.5251, 0.6689], ["O", 0.0797, 0.9749, 0.7002], ["La", 0.1978, 0.1267, 0.7939], ["La", 0.7983, 0.9332, 0.8676], ["La", 0.7361, 0.9251, 0.7884], ["O", 0.6346, 0.2842, 0.7241], ["O", 0.2894, 0.7846, 0.6939], ["O", 0.3556, 0.2262, 0.9604], ["Sn", 0.356, 0.8774, 0.6565], ["La", 0.8666, 0.7923, 0.7325], ["O", 0.5918, 0.913, 0.889], ["La", 0.3223, 0.4376, 0.9379], ["O", 0.8179, 0.1831, 0.6346], ["O", 0.8615, 0.5491, 0.8129], ["O", 0.3404, 0.5755, 0.8463]]}, "definitions": "The barrier for holes is the channel's valence edge less the insulator's, and that for electrons is the insulator's conduction edge less the channel's. By our own rule, the glass's valence edge passes over one filled level for every 20 anions, which in oxides usually puts it 0.2 to 0.7 eV under the highest, and with nitrogen can put it further. Its conduction edge passes over up to as many empty levels that are spread over fewer than ten atoms.", "run_times": ["r²SCAN and HSE06 on the channel's crystal (4 atoms): 11 s on 16 vCPUs (Intel Xeon).", "melt, quench and vibrations of the glass with PET-MAD, 6 runs (91 atoms): 1,310 to 1,636 s each on 4 vCPUs (AMD EPYC).", "r²SCAN relaxation of the glass in the DFT code, 6 runs (91 atoms): 396 to 929 s each on 16 vCPUs (Intel Xeon).", "levels of the glass in the DFT code, once with HSE06 and twice with dielectric-dependent PBE0, 6 runs (91 atoms): 290 to 1,377 s each on 16 vCPUs (Intel Xeon).", "melt and quench of the insulator on the channel with PET-MAD, 10 runs (281 atoms): 1,137 to 1,614 s each on 16 vCPUs (AMD EPYC).", "r²SCAN relaxation of the stack in the DFT code, 10 runs (371 atoms): 678 to 2,433 s each on 16 vCPUs (AMD EPYC, Intel Xeon)."]}